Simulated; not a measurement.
{"formula": "C2H6ClCuN7", "space_group": "P2_1/c", "property": "vacancy", "of": {"defect": "N vacancy", "site": ["N", "4e", 0.1244, 0.5613, 0.5928], "charge": 0}, "method": {"name": "r²SCAN+rVV10 supercell, relaxed in a fixed cell", "program": "dft", "known_error": "In 25 pure metals the vacancy's energy was 0.3 eV from the measured one on average and up to 1.1 eV off, and five vacancies other than O's in compounds with a gap were 0.2 to 1.1 eV too low; no alloy or metallic compound was checked, and of magnetic compounds only two oxides, whose O vacancies were 0.3 and 0.9 eV too high."}, "notes": ["It is in an antiferromagnetic supercell of 136 atoms that repeats every 10.8 Å.", "Only the neutral defect was calculated, though in a crystal with a gap a charged one may cost less.", "An element's sites are numbered in the order in which the structure lists them.", "The remaining notes are on the crystal's structure and ground state.", "r²SCAN makes azides too stable beside N₂. So an azide can seem stable though the real one would release energy by giving off N₂.", "Without a U, the gap in r²SCAN+rVV10 of a compound with moments on an open d shell can be several times too narrow.", "r²SCAN+rVV10 can choose the wrong magnetic order, or give one to a crystal that really has none."], "structure": {"cell": {"a": 5.421, "b": 11.106, "c": 12.211, "beta": 107.19}, "sites": [["Cu", "4e", 0.2469, 0.0697, 0.0067], ["C", "4e", 0.2141, 0.1317, 0.5433], ["C", "4e", 0.4261, 0.1799, 0.4994], ["N", "4e", 0.1244, 0.5613, 0.5928], ["N", "4e", 0.1712, 0.5422, 0.6946], ["N", "4e", 0.2205, 0.5253, 0.7911], ["N", "4e", 0.2504, 0.6671, 0.2114], ["N", "4e", 0.3423, 0.2127, 0.9272], ["N", "4e", 0.3265, 0.6139, 0.2962], ["N", "4e", 0.3987, 0.5583, 0.3837], ["H", "4e", 0.0379, 0.1145, 0.4741], ["H", "4e", 0.1914, 0.235, 0.8577], ["H", "4e", 0.2763, 0.0513, 0.5951], ["H", "4e", 0.4035, 0.7026, 0.9304], ["H", "4e", 0.4899, 0.1855, 0.897], ["H", "4e", 0.4791, 0.1082, 0.4491], ["Cl", "4e", 0.1254, 0.2394, 0.6367]], "relaxed_in": "r²SCAN+rVV10", "starting_structure": "a measured one from the Crystallography Open Database"}, "values": {"formation_energy_with_its_atom_put_in_its_element_eV": -1.58, "the_same_with_no_atom_moved_eV": -0.9, "element_as": "N₂ molecules", "change_of_net_moment_muB": 1.0}, "ground_state": {"method": "r²SCAN+rVV10", "program": "dft", "energy_above_hull_meV_per_atom": 399, "magnetic_order": "antiferromagnetic"}, "notes_on_the_results": {"notes": ["Of the sites that DFT relaxed, the cheapest is N1. Since its energy is below zero, the perfect crystal would give up some N to the element.", "Relaxing moves the nearest atom, N, by 0.10 Å outwards. The only distance that shortens by 0.4 Å or more, to under 3.6 Å, is N–N, from 3.58 to 3.17 Å.", "The crystal's gap in r²SCAN+rVV10 is 1.12 eV, and the vacancy leaves 1.0 electrons in it, about 0.4 eV above the valence band, and 1.0 electrons in it, about 0.7 eV above the valence band. Further filled levels lie up to about 0.2 eV above the valence band.", "A learned potential (PET-OMat) gave DFT its first guesses, and found no other low minimum by pushing the atoms around this vacancy. From the undistorted crystal, DFT reached the same energy. Also relaxed: N7, 0.09 eV higher (its largest move is N's 0.67 Å and its highest filled level lies about 0.9 eV above the valence band); N4, 0.09 eV higher (its largest move is N's 0.87 Å and its highest filled level lies about 0.9 eV above the valence band); N6, 0.09 eV higher (its largest move is N's 0.81 Å, its shortest new contact is N–N at 1.10 Å and its highest filled level lies about 0.9 eV above the valence band); N3 from the undistorted crystal, 0.32 eV higher; N2 from the undistorted crystal, 0.32 eV higher. A further site was relaxed only with that potential, which puts N5 higher, though it can misrank them.", "The remaining notes are on the crystal's structure and ground state.", "Its volume ends 8% smaller than in the measured structure from which it began. The calculation leaves out thermal and zero-point expansion."]}, "run_times": {"this_property": ["The learned potential PET-OMat, relaxations of a supercell with a vacancy (135 atoms, 7 defect positions): 21 min on 16 vCPUs (AMD EPYC).", "r²SCAN+rVV10 relaxation in a fixed cell, 15 runs (6 k-points, spin-polarised): from 80 s (135 atoms, 9 steps) to 5.3 min (135 atoms, 26 steps) on 16 vCPUs (AMD EPYC), summing to 37 min.", "r²SCAN+rVV10 single point, 20 runs (spin-polarised): from 24 s (136 atoms, 6 k-points) to 91 s (135 atoms, 12 k-points) on 16 vCPUs (AMD EPYC), summing to 18 min.", "Together these used 20 vCPU-hours.", "Its runs, timed or not, include those on the perfect crystal, but not any shared ones behind its element's energy."]}}